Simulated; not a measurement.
{"formula": "LaYIn2", "space_group": "P4/mmm", "property": "plasma frequency and Fermi velocity", "method": {"name": "r²SCAN", "program": "The DFT code and BoltzTraP2 26.3.1", "known_error": "In our tests on 28 metals, its plasma frequencies missed the measured ones by 13% in the median and were mostly too high, most of all in the magnets Fe and FeSn, at 1.7 and 2.6 times the measured."}, "notes": ["BoltzTraP2 interpolated the bands from 1080 irreducible k-points. The sums over the Fermi surface are at 300 K, without spin–orbit coupling. The plasma frequency is Drude's, unscreened. All electrons are taken to have one mean free path λ, which isn't calculated. Correlations that make electrons heavier are left out."], "caution": "The crystal's structure or ground state is in some doubt; see the notes after the results.", "values": {"plasma_frequency_eV": 3.49, "rms_fermi_velocity_1e5_m_per_s": 5.25, "resistivity_times_mean_free_path_1e-16_ohm_m2": 24.1, "lowest_plasma_frequency_eV": 3.41, "highest_plasma_frequency_eV": 3.54, "resistivity_times_mean_free_path_along_best_axis_1e-16_ohm_m2": 23.3, "resistivity_times_mean_free_path_along_worst_axis_1e-16_ohm_m2": 24.6}, "structure": {"cell": {"a": 5.454, "c": 3.887}, "sites": [["La", "1a", 0, 0, 0], ["Y", "1c", 0.5, 0.5, 0], ["In", "2e", 0, 0.5, 0.5]], "relaxed_in": "r²SCAN", "starting_structure": "a calculated one from the Alexandria database"}, "ground_state": {"method": "r²SCAN", "program": "dft", "energy_above_hull_meV_per_atom": 62, "magnetic_order": "none"}, "notes_on_the_results": {"notes": ["The plasma frequency is 3.54 eV in the ab plane and 3.41 along c, with a root mean square of 3.49. On their own k-mesh, these sums have 0.49 states per eV and atom at the Fermi level.", "The resistivity times λ is 24.6 × 10⁻¹⁶ Ω m² in the ab plane and 23.3 along c, with a harmonic mean of 24.1.", "The remaining notes are on the crystal's structure and ground state.", "Started from a learned potential's guess instead, DFT relaxes the crystal into another form, with space group P4/mmm and 28.70 Å³ per atom, which is 10 meV per atom lower.", "Another structure of this formula, one built by analogy with a form of LaHoIn₂, in space group Fm-3m, lies 34 meV per atom below the crystal."]}, "run_times": {"this_property": ["r²SCAN single point with band energies, 6 runs (4 atoms, 350 k-points): from 11 s (bands at 74 k-points) to 28 s (bands at 320 k-points) on 4 vCPUs (Intel Xeon), summing to 2.1 min.", "r²SCAN single point with band energies (4 atoms, 350 k-points, bands at 1,080 k-points): 20 s on 16 vCPUs (Intel Xeon).", "BoltzTraP2, band interpolation and Boltzmann transport, 4 runs (4 atoms, 4 bands): from 5 s (74 irreducible k-points) to 15 s (1,080 irreducible k-points) on 4 vCPUs (AMD EPYC), summing to 36 s.", "Together these used 16 vCPU-minutes."]}}